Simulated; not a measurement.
{"formula": "BaSrRh2In4", "space_group": "Amm2", "property": "Bader charges", "method": {"name": "r²SCAN, with Bader's analysis of the density", "program": "our DFT code", "known_error": "In our tests on over 100 crystals, our DFT code's and VASP's mean charges of an element differed by 0.01 e in the median, and by about 0.3 e at most, in perchlorates, where our DFT code's match a calculation with all the electrons."}, "notes": ["Sites are numbered by element in the order of the structure's list, and are given only where an element's atoms differ by 0.05 e or more.", "A Bader charge is not an oxidation state: in a salt it's usually smaller, and in an alloy it also counts how the atoms share the space.", "Our own script averages the atoms' charges, and gives any maximum of the density on a bond between two like atoms of a non-metal or metalloid to those atoms.", "Electrons between the atoms, as in an electride, count as an atom's unless the density has a maximum there."], "values": {"mean_charges_e": {"Ba": 1.15, "Sr": 1.36, "Rh": -1.13, "In": -0.06}, "charges_of_unlike_sites_e": {"Rh1": -1.08, "Rh2": -1.19}, "mean_basin_volumes_Å3": {"Ba": 26.7, "Sr": 20.2, "Rh": 24.5, "In": 26.2}}, "structure": {"cell": {"a": 8.031, "b": 4.465, "c": 11.202}, "sites": [["Ba", "2a", 0, 0, 0], ["Sr", "2b", 0.5, 0, 0.1072], ["Rh", "2a", 0, 0, 0.2678], ["Rh", "2b", 0.5, 0, 0.8355], ["In", "4c", 0.1989, 0, 0.7157], ["In", "4c", 0.3085, 0, 0.3899]], "relaxed_in": "r²SCAN", "starting_structure": "a calculated one from the Open Quantum Materials Database"}, "ground_state": {"method": "r²SCAN", "program": "our DFT code", "energy_above_hull_meV_per_atom": 5, "magnetic_order": "none"}, "run_times": {"this_property": ["Our DFT code, r²SCAN single point with Bader charges (8 atoms, 480 k-points): 47 s on 4 vCPUs (AMD EPYC)."]}}